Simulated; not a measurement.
{"formula": "LaSc5Rh4", "space_group": "P4/mmm", "property": "plasma frequency and Fermi velocity", "method": {"name": "r²SCAN", "program": "The DFT code and BoltzTraP2 26.3.1", "known_error": "In our tests on 28 metals, its plasma frequencies missed the measured ones by 13% in the median and were mostly too high, most of all in the magnets Fe and FeSn, at 1.7 and 2.6 times the measured."}, "notes": ["BoltzTraP2 interpolated the bands from 4746 irreducible k-points. The sums over the Fermi surface are at 300 K, without spin–orbit coupling. The plasma frequency is Drude's, unscreened. All electrons are taken to have one mean free path λ, which isn't calculated. Correlations that make electrons heavier are left out."], "structure": {"cell": {"a": 3.226, "c": 18.471}, "sites": [["La", "1a", 0, 0, 0], ["Sc", "1d", 0.5, 0.5, 0.5], ["Sc", "2h", 0.5, 0.5, 0.154], ["Sc", "2h", 0.5, 0.5, 0.3262], ["Rh", "2g", 0, 0, 0.2369], ["Rh", "2g", 0, 0, 0.4129]], "relaxed_in": "r²SCAN", "starting_structure": "a calculated one from the Alexandria database"}, "values": {"plasma_frequency_eV": 3.81, "rms_fermi_velocity_1e5_m_per_s": 4.71, "resistivity_times_mean_free_path_1e-16_ohm_m2": 16.9, "lowest_plasma_frequency_eV": 1.6, "highest_plasma_frequency_eV": 4.52, "resistivity_times_mean_free_path_along_best_axis_1e-16_ohm_m2": 12.2, "resistivity_times_mean_free_path_along_worst_axis_1e-16_ohm_m2": 77.5}, "ground_state": {"method": "r²SCAN", "program": "dft", "energy_above_hull_meV_per_atom": 31, "magnetic_order": "none"}, "notes_on_the_results": {"notes": ["The plasma frequency is 4.52 eV in the ab plane and 1.60 along c, with a root mean square of 3.81. On their own k-mesh, these sums have 0.48 states per eV and atom at the Fermi level.", "The resistivity times λ is 12.2 × 10⁻¹⁶ Ω m² in the ab plane and 77.5 along c, with a harmonic mean of 16.9."]}, "run_times": {"this_property": ["r²SCAN single point with band energies (10 atoms, 288 k-points, bands at 56 k-points): 27 s on 4 vCPUs (AMD EPYC).", "r²SCAN single point with band energies, 14 runs (10 atoms, 288 k-points): from 10 s (bands at 132 k-points) to 46 s (bands at 870 k-points) on 16 vCPUs (AMD EPYC), summing to 6.4 min.", "BoltzTraP2, band interpolation and Boltzmann transport, 5 runs (10 atoms): from 6 s (10 bands, 56 irreducible k-points) to 36 s (11 bands, 1,740 irreducible k-points) on 4 vCPUs (AMD EPYC), summing to 66 s.", "BoltzTraP2, band interpolation and Boltzmann transport (10 atoms, 11 bands, 4,746 irreducible k-points): 1.9 min on 32 vCPUs (Intel Xeon).", "Together these used 2.8 vCPU-hours."]}}